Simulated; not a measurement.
{"formula": "Fe2RuRh9", "space_group": "P4/mmm", "property": "relaxed structure and formation energy", "method": {"name": "r²SCAN", "program": "dft", "known_error": "On magnetic metals in our tests, it missed measured formation enthalpies by 0.08 eV per atom and volumes by 2% on average. Its competing phases and elements may have used any of our builds. Put on one zero, their energies agreed within 0.13 meV per atom in nine of ten, but about one magnetic run in fifty ended in another state."}, "notes": ["A learned potential took the relaxation's first steps, and DFT finished it. No distortion of lower symmetry was looked for, except any that an order of spins or orbitals brings, so the crystal may be unstable against one.", "The hull is built from a list of measured and predicted phases of these elements, in the same method. Most of those were relaxed by a learned potential and then loosely by DFT, which in a few left the potential's cell as it was.", "In our tests the cohesive energies of 22 transition metals missed by 0.4 eV per atom on average, and a compound carries its elements' errors in proportion.", "The states at the Fermi level are averaged over about 0.1 eV.", "A label such as Rh1 counts that element's sites, in the structure's order.", "The formation energy is relative to ferromagnetic bcc Fe, hcp Ru and fcc Rh.", "Our list of phases has no other structure of this formula, so none was compared.", "r²SCAN puts the magnetic metals Cr, Fe and Co too low in energy beside many of their compounds, so one that has been made can seem unstable, most of all where that element is among its competing phases. In our tests, the formation energies of CoSb, Co₂P, Zr₂Co, HfCo₂, FeGe, FeSi and Cr₃Si lay about 0.1 to 0.2 eV per atom above measured ones, but those of Pt's alloys with Cr or Fe (CrPt₃, FePt, FePt₃ and Fe₃Pt) lay about as far below.", "r²SCAN can give a metal moments that are too large, or that the real one lacks, and can choose the wrong order."], "values": {"formation_energy_eV_per_atom": -0.063, "energy_above_hull_meV_per_atom": 21, "cohesive_energy_eV_per_atom": 5.45, "band_gap_eV": 0.0, "states_at_fermi_level_per_eV_per_atom": 0.91, "unenhanced_sommerfeld_coefficient_mJ_per_K2_per_mol_of_atoms": 2.15, "density_g_per_cm3": 11.64, "volume_Å3_per_atom": 13.54, "magnetic_order": "antiferromagnetic", "kind_of_order_is_decided_in_this_method": true, "net_moment_μB_per_formula_unit": 0.0, "dimensions_of_bonding": 3, "is_polar": false, "nearest_neighbours_Å": {"Fe–Rh": 2.64, "Rh–Rh": 2.67, "Ru–Rh": 2.67}, "neighbours": {"Fe": "12 Rh (4 at 2.64, 4 at 2.68 and 4 at 2.72 Å) [cuboctahedron]", "Ru": "12 Rh (8 at 2.67 and 4 at 2.68 Å) [cuboctahedron]", "Rh1": "8 Rh at 2.67 Å and 4 Ru at 2.68 Å [cuboctahedron]", "Rh2": "4 Fe at 2.64 Å and 8 Rh at 2.68 Å [cuboctahedron]", "Rh3": "4 Fe at 2.68 Å and 8 Rh at 2.68 Å [cuboctahedron]", "Rh4": "2 Ru at 2.67 Å, 8 Rh (2 at 2.67 and 6 at 2.68 Å) and 2 Fe at 2.72 Å [cuboctahedron]"}, "shortest_distances_of_other_pairs_Å": {"Fe–Fe": 3.68, "Ru–Ru": 3.78, "Fe–Ru": 3.83}, "lowest_mixture_of_other_formulas": [{"formula": "FeRh7", "space_group": "Fm-3m", "share_of_atoms": 0.667, "formation_energy_eV_per_atom": -0.065, "structure_is_from": "Alexandria"}, {"formula": "FeRh", "space_group": "Pm-3m", "share_of_atoms": 0.167, "formation_energy_eV_per_atom": -0.235, "structure_is_from": "the Materials Project"}, {"formula": "RuRh", "space_group": "P-3m1", "share_of_atoms": 0.167, "formation_energy_eV_per_atom": -0.008, "structure_is_from": "Alexandria"}], "energy_above_that_mixture_meV_per_atom": 21}, "structure": {"cell": {"a": 3.784, "c": 11.347}, "sites": [["Fe", "2g", 0, 0, 0.3378], ["Ru", "1a", 0, 0, 0], ["Rh", "1c", 0.5, 0.5, 0], ["Rh", "2e", 0, 0.5, 0.5], ["Rh", "2h", 0.5, 0.5, 0.3332], ["Rh", "4i", 0, 0.5, 0.1659]], "relaxed_in": "r²SCAN", "before_relaxation": {"source": "a calculated one from the Alexandria database", "space_group": "P4/mmm", "cell": {"a": 3.817, "c": 11.453}, "sites": [["Fe", "2g", 0, 0, 0.3365], ["Ru", "1a", 0, 0, 0], ["Rh", "1c", 0.5, 0.5, 0], ["Rh", "2e", 0, 0.5, 0.5], ["Rh", "2h", 0.5, 0.5, 0.3329], ["Rh", "4i", 0, 0.5, 0.1668]]}}, "run_times": {"relaxation_and_ground_state": ["The learned potential PET-OMat, first guess at the structure, which DFT may not use (12 atoms): 15 s on 4 vCPUs (AMD EPYC).", "r²SCAN single point, 8 runs (12 atoms): from 10 s (243 k-points, light settings) to 24 s (256 k-points, spin-polarised, light settings) on 4 vCPUs, summing to 2.3 min.", "r²SCAN single point, 15 runs (spin-polarised): from 12 s (12 atoms, 486 k-points) to 70 s (48 atoms, 64 k-points, light settings) on 16 vCPUs (AMD EPYC), summing to 5.5 min.", "r²SCAN relaxation, 3 runs (spin-polarised): from 16 s (12 atoms, 256 k-points, 5 steps) to 61 s (24 atoms, 324 k-points, 4 steps) on 16 vCPUs (AMD EPYC), summing to 95 s.", "r²SCAN single point with band energies (12 atoms, 648 k-points, bands at 126 k-points, spin-polarised): 43 s on 16 vCPUs (AMD EPYC).", "Together these used 2.3 vCPU-hours."]}}